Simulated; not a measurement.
{"formula": "MnPtTeO6", "space_group": "P-31c", "property": "Bader charges", "method": {"name": "r²SCAN+U (U = 1.7 eV on Mn), with Bader's analysis of the density", "program": "our DFT code", "known_error": "In our tests on over 100 crystals, our DFT code's and VASP's mean charges of an element differed by 0.01 e in the median, and by about 0.3 e at most, in perchlorates, where our DFT code's match a calculation with all the electrons."}, "notes": ["A Bader charge is not an oxidation state: in a salt it's usually smaller, and in an alloy it also counts how the atoms share the space.", "Our own script averages the atoms' charges, and gives any maximum of the density on a bond between two like atoms of a non-metal or metalloid to those atoms.", "The values leave out spin–orbit coupling.", "The remaining notes are on the crystal's structure and ground state.", "In our tests on oxides of divalent Mn or Ni, the gap in r²SCAN with a U was mostly too narrow, by up to 1.8 eV.", "r²SCAN+U can choose the wrong magnetic order, or give one to a crystal that really has none."], "structure": {"cell": {"a": 5.168, "c": 9.218}, "sites": [["Mn", "2b", 0, 0, 0], ["Pt", "2c", "1/3", "2/3", 0.25], ["Te", "2d", "2/3", "1/3", 0.25], ["O", "12i", 0.0093, 0.3585, 0.6353]], "relaxed_in": "r²SCAN+U (U = 1.7 eV on Mn)", "starting_structure": "a calculated one from the Alexandria database"}, "values": {"mean_charges_e": {"Mn": 1.64, "Pt": 1.65, "Te": 3.34, "O": -1.1}, "mean_basin_volumes_Å3": {"Mn": 10.3, "Pt": 12.5, "Te": 8.8, "O": 12.5}}, "ground_state": {"method": "r²SCAN+U", "program": "our DFT code", "energy_above_hull_meV_per_atom": 0, "magnetic_order": "antiferromagnetic"}, "run_times": {"this_property": ["Our DFT code, r²SCAN+U single point with Bader charges (18 atoms, 196 k-points, spin-polarised): 19 s on 16 vCPUs (AMD EPYC)."]}}